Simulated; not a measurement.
{"formula": "InGa3As4", "space_group": "P-43m", "property": "point defect", "of": {"defect": "C on As's site"}, "method": {"name": "HSE06 supercell at one k-point, with the atoms held where r²SCAN+rVV10 left them after a search in PBEsol, and corrected for its size", "program": "VASP 6.6.1, with our DFT code for the band gap and the permittivities, and pydefect 0.10.1 for the correction", "known_error": "Only two deep acceptors' levels were checked, which were 0.06 and 0.13 eV deeper than measured."}, "notes": ["Charges from +1 to −1 were calculated, in a supercell of 48 atoms whose images lie 10.0 Å apart. There, at one mean-value k-point, away from Γ, VASP relaxed eight defect structures with PBEsol, and then, with r²SCAN+rVV10, the best at each charge that the defect held. A relaxation stops, often at its first step in the second functional, once it is predicted to gain under 4 meV more in the first or 8 meV in the second, and that gain is counted. One that runs out of steps may have up to 50 meV left. The size correction (after Kumagai and Oba) uses a static permittivity of 14.3.", "Only the nearest neighbours are listed, so longer bonds may be left out.", "A shallow level's depth isn't the hybrid's own, since the model takes its mass and permittivity from the study in r²SCAN."], "caution": "Some of these results are doubtful; see the notes after them.", "structure": {"cell": {"a": 5.757}, "sites": [["In", "1a", 0, 0, 0], ["Ga", "3c", 0, 0.5, 0.5], ["As", "4e", 0.2596, 0.2596, 0.2596]], "relaxed_in": "r²SCAN+rVV10", "starting_structure": "an ordered model of a disordered alloy, made by putting other elements into a structure from the Materials Project or the Crystallography Open Database and relaxing it with the learned potential PET-OMat"}, "values": {"host_band_gap_eV": 1.0, "stable_charges": [0, -1], "transition_levels": [{"charges": "0/-1", "above_valence_band_eV": 0.03, "below_conduction_band_eV": 0.97, "kind": "shallow acceptor"}]}, "ground_state": {"method": "r²SCAN+rVV10", "program": "our DFT code", "energy_above_hull_meV_per_atom": 20, "magnetic_order": "none"}, "notes_on_the_results": {"notes": ["VASP then ran HSE06 on two of the defect's structures and on the perfect cell, with the atoms held. Those are the states that were stable in r²SCAN or might become so, and the hybrid hasn't tested any other charge. The valence-band top is the perfect cell's highest level, moved by r²SCAN's step from its k-point to the true top, and the gap of 1.0 eV is HSE06's by our DFT code.", "As the Fermi level rises through the gap, the defect's charge goes from 0 to −1. (0/−1) is shallow: no deeper state of its hole was found, and a hydrogen-like model with a calculated band mass of 0.43 free-electron masses binds it by roughly 0.029 eV. No positive state was found to be stable in the gap.", "Counting from the valence-band top, the study from r²SCAN+rVV10's energies, in the same gap, has (0/−1) shallow, about 0.029 eV from the valence-band top by a hydrogen-like model.", "At a charge of −1, it has 3 Ga at 2.04 Å and 1 In at 2.22 Å, where As had 3 Ga at 2.46 Å and 1 In at 2.59 Å.", "In HSE06 some of the charge is in a band at a charge of 0, so that state is left out.", "These further numbers aren't settled. A state at a charge of 0 isn't counted, since some of the charge is in a band. If it is counted, then by HSE06's own states, at 0 and −1, (0/−1) lies 0.32 eV inside the valence band. The energy of so spread a hole depends on the cell. At its one k-point, the perfect crystal's highest filled level lies 0.64 eV below the valence-band top, and the hole gains up to 0.11 eV by exchange with itself.", "The remaining notes are on the crystal's structure and ground state.", "At its size, the gap in r²SCAN+rVV10 is typically 20 to 40% too narrow, by our tests, and can be under half the real one."]}, "run_times": {"this_property": ["Our DFT code, r²SCAN single point, 2 runs (8 atoms): 5 s (54 k-points) and 7 s (256 k-points) on 4 vCPUs (AMD EPYC).", "Our DFT code, r²SCAN single point with band energies, 3 runs (8 atoms): from 5 s (128 k-points, bands at 2 k-points) to 11 s (128 k-points, bands at 48 k-points) on 4 vCPUs (AMD EPYC), summing to 21 s.", "Our DFT code, HSE06 single point with band energies (8 atoms, 5×5×5 k-mesh, bands at 1 k-point): 36 s on 16 vCPUs (AMD EPYC).", "Our DFT code, r²SCAN DFPT Γ-point phonons, permittivity and Born charges with their ground state (8 atoms, 256 k-points, 256-point k-mesh for the density and further k-points of its own for the field's response): 33 s on 16 vCPUs (AMD EPYC).", "pydefect, finite-size charge corrections, 8 runs: 2 to 3 s each on 4 vCPUs, summing to 18 s.", "Its runs, timed or not, include those on the perfect crystal, and the semilocal search for the defect's structures."]}}